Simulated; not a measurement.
{"formula": "C14H18N4O3", "space_group": "P-1", "property": "orbital make-up of the electronic states", "method": {"name": "r²SCAN+rVV10, with Löwdin's projections of the states", "program": "our DFT code", "known_error": "In our tests on 61 crystals, our DFT code and VASP agreed within 0.05 eV on a centre and 1 point on a share nine times in ten, but another choice of orbitals often changes a share by 10 to 60% of itself, and typically moves a centre by 0.1 eV, or by 0.3 for an early metal's d and 0.7 for a metal's p."}, "notes": ["Our DFT code projects the states on free atoms' orbitals, made orthogonal by Löwdin's method, and our own script averages over energy, so counts and shares are approximate.", "A shell's centre is the mean energy of the middle 80% of its filled states, over all its element's atoms, and its marks are the means around their 10% and 90% points. Its count includes its share of the bonds, so a formally empty shell has one too.", "What a shell has below the lowest energy that is counted, as in the 2s bands of N, O and F, is left out, so its count can be short.", "Energies are from the valence-band top, and states are counted down to −12 eV. A shell may have gaps between its marks, so its centre is a mean and needn't be a level. Weight in a distant band can pull a mark far out, and the centre too.", "The shares of the highest filled and the lowest empty state are means over any states that are degenerate with them. Those within 0.3 eV can differ, since a flatter band nearby can outweigh that state.", "The rest of the states lies in shells that aren't named, such as most elements' outer s, or in no orbital, as between the atoms.", "The remaining notes are on the crystal's structure and ground state.", "In a crystal of molecules, the gap in r²SCAN+rVV10 was typically 35 to 45% narrower than by G₀W₀ in our tests."], "values": {"filled_shells": {"C 2p": {"electrons_per_atom": 2.6, "centre_eV": -5.56, "lower_mark_eV": -9.4, "upper_mark_eV": -1.5}, "H 1s": {"electrons_per_atom": 0.6, "centre_eV": -5.98, "lower_mark_eV": -9.6, "upper_mark_eV": -3.0}, "O 2p": {"electrons_per_atom": 4.2, "centre_eV": -4.79, "lower_mark_eV": -8.4, "upper_mark_eV": -1.3}, "N 2p": {"electrons_per_atom": 3.9, "centre_eV": -4.63, "lower_mark_eV": -9.8, "upper_mark_eV": -0.7}}, "shares_within_0.3_eV_of_the_valence_band_top_percent": {"N 2p": 53, "C 2p": 41, "H 1s": 2, "O 2p": 2, "the rest": 2}, "shares_within_0.3_eV_of_the_conduction_band_bottom_percent": {"C 2p": 60, "N 2p": 26, "H 1s": 4, "the rest": 9}, "shares_of_the_highest_filled_state_percent": {"N 2p": 51, "C 2p": 42, "O 2p": 3, "H 1s": 2, "the rest": 3}, "shares_of_the_lowest_empty_state_percent": {"C 2p": 59, "N 2p": 25, "H 1s": 5, "the rest": 10}}, "structure": {"cell": {"a": 7.758, "b": 10.301, "c": 10.489, "alpha": 105.96, "beta": 103.01, "gamma": 111.53}, "sites": [["C", "2i", 0.0073, 0.3138, 0.1326], ["C", "2i", 0.0683, 0.586, 0.2065], ["C", "2i", 0.1172, 0.4602, 0.1464], ["C", "2i", 0.1591, 0.2215, 0.9966], ["C", "2i", 0.1709, 0.684, 0.364], ["C", "2i", 0.1952, 0.8323, 0.4108], ["C", "2i", 0.2228, 0.6236, 0.4612], ["C", "2i", 0.2688, 0.4797, 0.0887], ["C", "2i", 0.2682, 0.1349, 0.5155], ["C", "2i", 0.2711, 0.9206, 0.5564], ["C", "2i", 0.2947, 0.711, 0.607], ["C", "2i", 0.3179, 0.8594, 0.6549], ["C", "2i", 0.3372, 0.5164, 0.6669], ["C", "2i", 0.4037, 0.9842, 0.135], ["H", "2i", 0.0923, 0.4652, 0.8166], ["H", "2i", 0.1086, 0.7098, 0.8222], ["H", "2i", 0.0898, -0.003, 0.9142], ["H", "2i", 0.0927, 0.6596, 0.1474], ["H", "2i", 0.1111, 0.0776, 0.4465], ["H", "2i", 0.1508, 0.8762, 0.3334], ["H", "2i", 0.2023, 0.5082, 0.4224], ["H", "2i", 0.1866, 0.4289, 0.5959], ["H", "2i", 0.2664, 0.1121, 0.866], ["H", "2i", 0.3101, 0.2514, 0.5812], ["H", "2i", 0.3331, 0.908, 0.183], ["H", "2i", 0.3606, 0.1335, 0.4508], ["H", "2i", 0.3504, 0.0696, 0.1443], ["H", "2i", 0.3686, 0.9199, 0.0235], ["H", "2i", 0.3795, 0.4979, 0.7639], ["H", "2i", 0.4137, 0.7117, 0.1783], ["H", "2i", 0.4428, 0.5127, 0.6137], ["H", "2i", 0.5117, 0.6264, 0.0657], ["O", "2i", 0.3041, 0.0668, 0.6134], ["O", "2i", 0.3462, 0.6629, 0.711], ["O", "2i", 0.3837, 0.9451, 0.7972], ["N", "2i", 0.0282, 0.1937, 0.0632], ["N", "2i", 0.1577, 0.0991, 0.9062], ["N", "2i", 0.2851, 0.3601, 0.0112], ["N", "2i", 0.3992, 0.618, 0.1045]], "relaxed_in": "r²SCAN+rVV10", "starting_structure": "a measured one from the Crystallography Open Database"}, "ground_state": {"method": "r²SCAN+rVV10", "program": "our DFT code", "energy_above_hull_meV_per_atom": 206, "magnetic_order": "none"}, "run_times": {"this_property": ["Our DFT code, r²SCAN+rVV10 single point with density of states (78 atoms, 36 k-points, 378-point k-mesh for the density of states): 3.2 min on 16 vCPUs (AMD EPYC)."]}}